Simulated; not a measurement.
{"formula": "Hf2NbSn", "space_group": "P4/mmm", "property": "orbital make-up of the electronic states", "method": {"name": "r²SCAN, with Löwdin's projections of the states", "program": "our DFT code", "known_error": "In our tests on 61 crystals, our DFT code and VASP agreed within 0.05 eV on a centre and 1 point on a share nine times in ten, but another choice of orbitals often changes a share by 10 to 60% of itself, and typically moves a centre by 0.1 eV, or by 0.3 for an early metal's d and 0.7 for a metal's p."}, "notes": ["Our DFT code projects the states on free atoms' orbitals, made orthogonal by Löwdin's method, and our own script averages over energy, so counts and shares are approximate.", "A shell's centre is the mean energy of the middle 80% of its filled states, over all its element's atoms, and its marks are the means around their 10% and 90% points. Its count includes its share of the bonds, so a formally empty shell has one too.", "Energies are from the Fermi level, and states are counted down to −17 eV. A shell may have gaps between its marks, so its centre is a mean and needn't be a level. Weight in a distant band can pull a mark far out, and the centre too.", "Densities of states are of both spins, and are converged to about 5%, except beside narrow peaks and in dips. Those at the Fermi level are averaged over about 0.1 eV, so beside a steep edge they take in its tail.", "The rest of the states lies in shells that aren't named, such as most elements' outer s, or in no orbital, as between the atoms. Most metals' empty p shells aren't projected on, so their neighbours' counts and shares take in part of that weight.", "These states are calculated without spin–orbit coupling, which would split Hf 5d and Sn 5p."], "values": {"filled_shells": {"Hf 5d": {"electrons_per_atom": 3.0, "centre_eV": -1.69, "lower_mark_eV": -4.7, "upper_mark_eV": -0.4}, "Nb 4d": {"electrons_per_atom": 4.4, "centre_eV": -1.3, "lower_mark_eV": -3.1, "upper_mark_eV": -0.3}, "Sn 5s": {"electrons_per_atom": 1.3, "centre_eV": -8.07, "lower_mark_eV": -9.6, "upper_mark_eV": -4.5}, "Sn 5p": {"electrons_per_atom": 3.0, "centre_eV": -2.94, "lower_mark_eV": -5.6, "upper_mark_eV": -0.7}}, "states_at_the_fermi_level_per_eV_per_atom": 0.6, "mean_states_per_eV_per_atom_in_ranges_from_the_fermi_level": {"−1.5 to 0 eV": 1.18, "−0.3 to 0 eV": 0.79, "0 to 0.3 eV": 0.49, "0 to 1.5 eV": 0.52}, "shares_at_the_fermi_level_percent": {"Hf 5d": 48, "Nb 4d": 33, "Sn 5p": 11, "Sn 5s": 1, "the rest": 7}, "states_at_the_fermi_level_per_eV_per_atom_of_its_element": {"Hf 5d": 0.58, "Nb 4d": 0.8, "Sn 5s": 0.016, "Sn 5p": 0.26}}, "structure": {"cell": {"a": 3.603, "c": 6.39}, "sites": [["Hf", "2g", 0, 0, 0.2383], ["Nb", "1c", 0.5, 0.5, 0], ["Sn", "1d", 0.5, 0.5, 0.5]], "relaxed_in": "r²SCAN", "starting_structure": "a calculated one from the Open Quantum Materials Database"}, "ground_state": {"method": "r²SCAN", "program": "our DFT code", "energy_above_hull_meV_per_atom": 6, "magnetic_order": "none"}, "notes_on_the_results": {"notes": ["Within 1.5 eV of the Fermi level the density of states, per eV and atom and averaged over about 0.1 eV, is highest (1.71) at −0.95 eV. It stays above half of that from −1.18 to −0.18 eV. Within 1.5 eV of the Fermi level it is lowest (0.42) at +1.15 eV."]}, "run_times": {"this_property": ["Our DFT code, r²SCAN single point with density of states (4 atoms, 600 k-points, 3,564-point k-mesh for the density of states): 28 s on 4 vCPUs (AMD EPYC)."]}}